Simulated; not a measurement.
{"step": "MoO2Br2* + SiCl3* → MoO2Br* + SiBrCl3*", "face": "Mo₃Si(110)", "about": "Part of a network of reactions for the thermal atomic layer deposition of Mo3Si on itself. The slab was cut from the crystal at rev-vdW-DF2's lattice (a = 4.891 Å), and is 6.7 Å thick, with its lowest 44% of atoms held and Si outermost. In rev-vdW-DF2 it had the lowest surface energy of 15 endings of 5 low-index faces that aren't polar, each in its smallest cell, at chemical potentials midway between those of the film's equilibria with its two neighbouring solids. In rev-vdW-DF2's tests of this slab with Cl, CO and an adatom, a finer k-mesh than the energies' moved an energy of adsorption by up to 0.008 eV (0.5%), a wider cell (where the site was the same) by 0.005 eV (0.3%), and more held layers by 0.05 eV (3.1%), where the percentages are of those energies' mean size.", "method": "Plane-wave PAW DFT in our DFT code. rev-vdW-DF2 made the structures and vibrations, from starts that learned potentials proposed, and r²SCAN+rVV10, optB88-vdW and RPBE are single points on those structures. optB88-vdW is close kin to rev-vdW-DF2, so their agreement shows little, and RPBE has no dispersion, so it binds large fragments too weakly. A star marks what is adsorbed. Each fragment is alone in its cell on a clean face, where a film that grows is crowded and rough. Energies are electronic, with no zero-point energy unless they say so. The slab is Mo48Si24, with its lowest 32 atoms held, in a cell of 1.35 nm² by 25 Å, with a dipole correction. Its k-mesh is 2×2 shifted for structures and 3×3 shifted for energies, which are extrapolated from a Gaussian smearing of 0.2 eV. Each energy had a search for lower electronic states. rev-vdW-DF2's also tested for a magnet, and the other methods have spin only where it found one. Wavenumbers are with the slab held still, so by the reduced mass the stretch of a bond to one of its atoms is too low, by up to about half where that atom is much the lighter. Reactants and products are each at their lowest found, and apart, from runs that aren't among those timed here. For a metal complex that any cycle doses, a whole silane, H2, O2, O3 and N2O, that is only among the forms in which it lands from the gas. Atoms count as bonded within 1.22 times the sum of their covalent radii plus 0.1 Å, and hollows of different stacking aren't told apart.", "search": "The learned potential PET-MAD began 18 scans and 40 guesses with the bonds half made, and refined the lowest, which it also tried at 24 other places. Another learned potential climbed from 32 copies of the lowest tops. DFT tried 1 of the lowest paths, and a lower one may exist. Moves between sites and conformers are taken to be faster than the step. One calculator jumped between all these structures, which is the likely cause of any warning on its trajectory's energy.", "known_errors": ["Against 15 barriers of small molecules on Ru, Rh, Ir and NiAl, derived from measurements (three are those of functionals that match molecular beams, one of them RPBE), the mean absolute error was 0.41 eV (46% of the mean size) in rev-vdW-DF2, 0.50 (55%) in r²SCAN+rVV10, 0.35 (39%) in optB88-vdW and 0.16 (18%) in RPBE. On average rev-vdW-DF2 put the 7 from the gas 0.56 eV (77%) too low, the 5 splittings on the surface 0.29 eV (31%) too low and the 3 recombinations 0.28 eV (22%) too high. In rev-vdW-DF2, 29 differences between them of over 0.2 eV (0.87 on average) were 58% off, and 86% had the right sign. So rev-vdW-DF2 missed our pass mark (0.2 eV and 25%, with differences under 50% off and 85% right in sign). RPBE met it. Trends between faces are barely tested. No measured case had a halogen, a precursor or a large ligand, or was on Mo or a silicide.", "In all 26 whole reactions that were checked against tabulated enthalpies (of metal halides, carbonyls and RuO₄), all four methods put the way from the gaseous precursor to the film too far uphill, by a mean 1.6 to 1.9 eV a molecule (47% to 57% of the mean size). Their spread doesn't show this error, and how it's shared among the steps is unknown.", "A random 162 steps were searched again on PET-MAD alone, about three times as hard and from another seed. In rev-vdW-DF2 its top was over 0.1 eV lower (about 14% of a typical barrier) in 24, and that much higher in 11. Only 10 of the lower ones were converged saddles that lead to the products, and those were at most 0.5 eV lower.", "As a test of the program alone, VASP made r²SCAN+rVV10 single points on the same structures for 1099 steps of smaller fragments without spin. Its barriers differed from our DFT code's by a mean 0.004 eV (0.6% of their mean size), and by at most 0.03."], "outcome": "The top is a saddle that was converged on DFT's forces, with a negative curvature along its mode. DFT relaxations from its two sides gave the structures before and after it. Those could stop at 0.05 eV/Å, so either may be a shelf and no true minimum.", "top_above_the_reactants_eV": {"rev-vdW-DF2": 0.66, "r²SCAN+rVV10": 0.59, "optB88-vdW": 0.63, "RPBE": 0.58, "range": "0.08 eV, 13% of their mean size (0.07 eV without RPBE)"}, "reaction_energy_eV": {"rev-vdW-DF2": 1.42, "r²SCAN+rVV10": 1.3, "optB88-vdW": 1.38, "RPBE": 0.77, "range": "0.65 eV, 53% of their mean size (0.12 eV without RPBE)", "signs": "agree"}, "rates": {"about": "By transition-state theory, at kT/h over the highest in free energy of the top and the two sides, with no tunnelling, diffusion or count of equivalent paths. Where two fragments meet, a constant is per site, and is to be multiplied by both coverages. The adsorbate's atoms vibrate harmonically on a rigid slab, with imaginary modes and those under 50 cm⁻¹ raised to that, which understates the entropy of what is loosely bound.", "°C": [200, 300, 400], "forward": {"rev-vdW-DF2_zero_point_change_to_the_top_eV": -0.01, "rev-vdW-DF2_prefactor_over_the_top_at_300_°C_per_s": "4.5e+12", "log10_rate_constant_per_s": {"rev-vdW-DF2": [-1.4, 1.3, 3.2], "r²SCAN+rVV10": [-0.1, 2.4, 4.1], "optB88-vdW": [-1.0, 1.7, 3.5], "RPBE": [5.5, 7.0, 8.1], "range": [6.9, 5.7, 4.9], "range_without_RPBE": [1.3, 1.1, 0.9]}}, "backward": "In every method its free energy only falls, so it's at the theory's ceiling of kT/h, about 1e13 per s."}, "in_rev-vdW-DF2": {"apart": {"MoO2Br2*": "Mo to 3 Mo and 3 Si; Br to 1 Mo (×2); O to 1 Mo and 1 Si (×2)", "SiCl3*": "Si to 1 Mo; Cl to 1 Mo", "MoO2Br*": "Mo to 3 Mo and 2 Si; Br to 1 Mo and 1 Si; O to 1 Si; O to 1 Mo and 1 Si", "SiBrCl3*": "Br to 1 Mo"}, "along_the_path": {"before": {"eV_against_the_top_on_the_structures_mesh": -0.03, "parting_Mo1–Br2_Å": 2.88, "forming_Br2–Si7_Å": 3.4, "bonded": "Mo to 3 Mo and 2 Si; Br to 1 Mo; Br to 1 Mo and 1 Si; O to 1 Mo and 1 Si; O to 1 Si; Si to 1 Si; Cl to 1 Mo"}, "top": {"eV_against_the_top_on_the_structures_mesh": 0.0, "parting_Mo1–Br2_Å": 3.33, "forming_Br2–Si7_Å": 3.02, "bonded": "Mo to 3 Mo and 2 Si; Br to 1 Mo; Br to 1 Mo and 1 Si; O to 1 Mo and 1 Si; O to 1 Si; Si to 1 Si; Cl to 1 Mo"}, "after": {"eV_against_the_top_on_the_structures_mesh": -0.24, "parting_Mo1–Br2_Å": 3.75, "forming_Br2–Si7_Å": 2.54, "bonded": "Mo to 3 Mo and 3 Si; Br to 1 Mo; O to 1 Mo and 1 Si; O to 1 Si; Cl to 1 Mo (×2); Si to 1 Si"}}, "at_the_top": {"bonds_to_the_slab_Å": {"Mo1–Si(s)": [2.46, 2.74], "Mo1–Mo(s)": [2.7, 2.81, 3.03], "Br2–Mo(s)": [2.67], "Br3–Si(s)": [2.86], "Br3–Mo(s)": [3.11], "O4–Si(s)": [1.73], "O4–Mo(s)": [2.19], "O5–Si(s)": [1.7], "Si7–Si(s)": [2.35], "Cl9–Mo(s)": [2.58]}, "own_bonds_Å": {"Mo1–Br3": 2.71, "Mo1–O4": 2.04, "Mo1–O5": 1.91, "Cl6–Si7": 2.07, "Si7–Cl8": 2.06, "Si7–Cl9": 2.23}, "bader_charge_e": -2.79, "bader_charges_e": {"Mo1": 1.1, "Br2": -0.47, "Br3": -0.47, "O4": -1.32, "O5": -1.28, "Cl6": -0.72, "Si7": 1.75, "Cl8": -0.71, "Cl9": -0.67}, "work_function_eV": {"clean": 4.7, "with_it": 5.34}, "d_band_centre_of_the_bonded_atoms_when_clean_eV": -0.32, "largest_move_of_a_slab_atom_Å": 0.18, "wavenumbers_cm-1": "22i 27 49 59 62 69 71 98 111 112 130 139 154 168 179 198 205 243 252 315 322 451 494 507 539 547 618", "structure_Å": "Mo1 0.00 0.00 1.03; Br2 3.03 0.83 2.12; Br3 -0.77 2.34 2.16; O4 -2.00 -0.35 1.13; O5 0.95 -1.54 1.64; Cl6 6.31 0.69 3.26; Si7 5.44 -0.98 2.37; Cl8 4.49 -2.14 3.78; Cl9 7.30 -2.15 2.01; Mo(s) -0.98 1.18 -1.59; Mo(s) 1.03 -0.28 -1.57; Mo(s) -1.47 -1.55 -0.62; Si(s) 1.06 1.97 0.00; Si(s) 0.96 -2.42 0.18; Mo(s) 3.42 1.04 -0.51; Mo(s) -0.59 3.89 -0.52; Si(s) -3.08 0.48 0.06; Si(s) 4.98 -0.94 0.07; Mo(s) 7.38 -1.88 -0.56"}}, "notes": ["SiBrCl3* is taken as it lands from the gas, with no full bond from its Si to the slab. A form with one may be much lower, and may be the one in which it lands on another face.", "In rev-vdW-DF2, r²SCAN+rVV10, optB88-vdW, RPBE the top lies below the reactants or the products, so the barrier is only the rise to the higher of those."], "notes_on_the_results": {"doubts": ["The minimum just after the top lies 1.01 eV below the products apart, so the way back from there is that much higher."]}, "run_times": ["a search for a fragment's poses with the learned potential PET-MAD (77 atoms): 1,383 s on 16 vCPUs (AMD EPYC).", "a search for a step's saddles with the learned potential PET-MAD (81 atoms): 2,227 s on 16 vCPUs (AMD EPYC).", "rev-vdW-DF2 search for a saddle and its ends in our DFT code, with the learned potential PET-MAD choosing the steps (81 atoms): 1,746 s on 16 vCPUs (Intel Xeon).", "rev-vdW-DF2 relaxation of a slab in our DFT code (72 atoms): 31 s on 16 vCPUs (AMD EPYC).", "rev-vdW-DF2 single point on a slab in our DFT code, with a search for lower electronic states, 3 runs (72 to 81 atoms): 15 to 406 s each on 16 vCPUs (AMD EPYC).", "r²SCAN+rVV10 single point on a slab in our DFT code, with a search for lower electronic states, 2 runs (72 to 81 atoms): 108 to 233 s each on 16 vCPUs (AMD EPYC).", "optB88-vdW single point on a slab in our DFT code, with a search for lower electronic states, 2 runs (72 to 81 atoms): 43 to 96 s each on 16 vCPUs (AMD EPYC).", "RPBE single point on a slab in our DFT code, with a search for lower electronic states, 2 runs (72 to 81 atoms): 35 to 62 s each on 16 vCPUs (AMD EPYC).", "searches for saddles and their ends with a learned potential, and not DFT (81 atoms): 38 s on one shared H100.", "rev-vdW-DF2 force constants of an adsorbate by finite differences in our DFT code, 2 runs (81 atoms): 491 to 621 s each on 16 vCPUs (AMD EPYC)."]}